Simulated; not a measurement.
{"formula": "ThOs2Ge2", "space_group": "I4/mmm", "property": "plasma frequency and Fermi velocity", "method": {"name": "r²SCAN", "program": "The DFT code and BoltzTraP2 26.3.1", "known_error": "In our tests on 28 metals, its plasma frequencies missed the measured ones by 13% in the median and were mostly too high, most of all in the magnets Fe and FeSn, at 1.7 and 2.6 times the measured."}, "notes": ["BoltzTraP2 interpolated the bands from 528 irreducible k-points. The sums over the Fermi surface are at 300 K, without spin–orbit coupling. The plasma frequency is Drude's, unscreened. All electrons are taken to have one mean free path λ, which isn't calculated. Correlations that make electrons heavier are left out."], "structure": {"cell": {"a": 4.305, "c": 9.925}, "sites": [["Th", "2a", 0, 0, 0], ["Os", "4d", 0, 0.5, 0.25], ["Ge", "4e", 0, 0, 0.3699]], "relaxed_in": "r²SCAN", "starting_structure": "a calculated one from the Materials Project"}, "values": {"plasma_frequency_eV": 4.17, "rms_fermi_velocity_1e5_m_per_s": 4.93, "resistivity_times_mean_free_path_1e-16_ohm_m2": 15.2, "lowest_plasma_frequency_eV": 3.19, "highest_plasma_frequency_eV": 5.64, "resistivity_times_mean_free_path_along_best_axis_1e-16_ohm_m2": 8.99, "resistivity_times_mean_free_path_along_worst_axis_1e-16_ohm_m2": 23.3}, "ground_state": {"method": "r²SCAN", "program": "dft", "energy_above_hull_meV_per_atom": 11, "magnetic_order": "none"}, "notes_on_the_results": {"notes": ["The plasma frequency is 3.19 eV in the ab plane and 5.64 along c, with a root mean square of 4.17. On their own k-mesh, these sums have 0.50 states per eV and atom at the Fermi level.", "The resistivity times λ is 23.3 × 10⁻¹⁶ Ω m² in the ab plane and 8.99 along c, with a harmonic mean of 15.2."]}, "run_times": {"this_property": ["r²SCAN single point with band energies, 4 runs (5 atoms, 512 k-points): from 9 s (bands at 210 k-points) to 19 s (bands at 320 k-points) on 4 vCPUs (AMD EPYC), summing to 51 s.", "r²SCAN single point with band energies (5 atoms, 512 k-points, bands at 528 k-points): 7 s on 16 vCPUs (AMD EPYC).", "BoltzTraP2, band interpolation and Boltzmann transport, 3 runs (5 atoms, 5 bands): from 5 s (89 irreducible k-points) to 7 s (528 irreducible k-points) on 4 vCPUs (Intel Xeon), summing to 17 s.", "Together these used 6.4 vCPU-minutes."]}}